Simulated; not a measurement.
{"formula": "Ti5Al2C3", "space_group": "R-3m", "property": "optical response and colour of a metal", "method": {"name": "r²SCAN", "program": "dft", "known_error": "In our tests on 21 metals, its reflectance near 633 nm missed the measured one by 4 percentage points in the median, but by 19 to 28 in copper, TiN and AuAl₂, and in an earlier test by 38 in VN."}, "notes": ["The spectrum is that of independent particles, without local fields or spin–orbit coupling. The free electrons' damping isn't calculated, but taken as 0.1 eV. The transitions between bands are smeared by 0.1 eV, and their lifetimes, which would smooth peaks and dips, are left out.", "A reflectance is a flat surface's at normal incidence, and the colour is that of its mirror reflection in daylight. They and ε are means over polarisations. The film is free-standing and has that mean ε, and the sunlight is AM1.5G. The sphere is far smaller than the wavelength, and a value for a range is a mean over photon energy. The dip is the lowest clear local minimum from 390 to 750 nm, and its place is only rough.", "The lowest plasmon is taken as the first energy at which ε₁ rises through zero with an ε₂ under 2, or under 5 if that zero is sharp. The strongest peak of energy loss can lie far higher. Over 8 eV ε₁ often grazes zero, so the plasmon can be many eV wide, and another zero could have counted. Its energy hasn't been tested against measurement."], "values": {"unscreened_plasma_energy_of_free_electrons_eV": 3.48, "least_unscreened_plasma_energy_over_polarisations_eV": 1.57, "polarisation_of_plasmon_and_onset": "across c", "lowest_plasmon_eV": 16.71, "interband_onset_eV": null, "reflectance_percent": {"450 nm": 48, "550 nm": 45, "633 nm": 46, "650 nm": 46}, "permittivity_at_633_nm": {"ε1": 5.6, "ε2": 17}, "dip_in_reflectance": {"wavelength_nm": 510, "reflectance_percent": 45}, "interband_ε2": {"0.5 eV": 41, "0.75 eV": 28, "1 eV": 24, "1.25 eV": 18, "1.5 eV": 19, "2 eV": 16, "3 eV": 16, "5 eV": 11}, "colour_CIELAB": {"L*": 73, "a*": 2, "b*": -2, "C*": 2}, "sunlight_absorbed_by_an_opaque_piece_percent": 49, "daylight_through_a_10_nm_film_percent": 27, "width_of_hyperbolic_range_eV": 0.0, "absorption_of_a_small_sphere_in_water_um2_per_um3": {"400 to 700 nm": 12, "700 to 1350 nm": 6.2}, "mean_interband_ε2_from_800_to_2500_nm": 25}, "structure": {"cell": {"a": 3.064, "c": 48.531}, "sites": [["Ti", "3a", 0, 0, 0], ["Ti", "6c", 0, 0, 0.1903], ["Ti", "6c", 0, 0, 0.2845], ["Al", "6c", 0, 0, 0.0961], ["C", "3b", 0, 0, 0.5], ["C", "6c", 0, 0, 0.36]], "relaxed_in": "r²SCAN", "starting_structure": "a calculated one from the Materials Project"}, "ground_state": {"method": "r²SCAN", "program": "dft", "energy_above_hull_meV_per_atom": 0, "magnetic_order": "none"}, "notes_on_the_results": {"notes": ["The free electrons' plasma energy is 3.48 eV (4.1 across c and 1.6 along c). The plasmon is given for light polarised across c, where the crystal conducts best. That polarisation's ε₁ first rises through zero at 1.30 eV, but with an ε₂ of 18 that is too damped to count as a plasmon. The lowest zero that is sharp, or has little loss, is the plasmon at 16.71 eV.", "For light polarised across c, the ε₂ of the transitions between bands is already over 1 at 0.3 eV, the lowest energy that is looked at, so no onset is given. A clear window, in which it stays under 1 just above the plasmon, is looked for only where the plasmon lies under 5 eV.", "At 633 nm, by axis, ε is 6.9 + 14i across c and 2.9 + 23i along c. Depending on the polarisation, it reflects 42% across c and 54% along c, a contrast of 12 points.", "The absorption of a small sphere of it in water has no strong, clear peak between 0.5 and 5 eV, but rises to 47 μm² per μm³ by 5 eV. The sphere's plasmon needs ε₁ near −3.5 and a small ε₂.", "From 0.3 eV, the lowest energy that is looked at, to 1.29 eV, ε₁ is negative for one polarisation and positive for another, and that is the widest of several such stretches. But to count as hyperbolic it has to be larger in size than ε₂ in both, and no such range is 0.05 eV wide. Within that stretch it comes nearest at 0.48 eV, where ε is −44 + 57i across c and 18 + 40i along c."]}, "run_times": {"this_property": ["r²SCAN single point with independent-particle optics (10 atoms, 484 k-points, 67 empty bands): 13 min on 4 vCPUs (Intel Xeon)."]}}